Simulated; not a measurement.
{"material": "amorphous SiO₂/largely crystalline HfO₂ with an oxide layer of 50% Sn and 50% Zr", "family": "dipole layers between amorphous silica and largely crystalline hafnia", "design": {"dopant": "Zr", "codopant": "Sn", "share": 50}, "added_cations_1e14_per_cm2": {"Sn": 3.63, "Zr": 3.63}, "method": "Learned potentials made this structure. NEP89 quenched the two films, and PET-MAD relaxed them, and then, with every mass set to 25 u, melted the middle of the stack at 5000 K, held it at 3200 K for 4.5 ps, cooled it to 1400 K in 9 ps and then to 100 K, and relaxed it. r²SCAN at 500 eV (PAW, Γ point, dipole correction) then relaxed it for up to 12 steps, towards 0.12 eV/Å. Atoms tagged 0 stayed where the potentials put them, and those tagged 2 moved as one body. The undoped stacks' and crystalline oxides' values were calculated beforehand in the DFT code, with the same PAW files. A threshold shift is the vacuum step of a blank, which is the same stack with a layer of HfO₂, less this stack's.", "check_against_measurements": "This method missed its check: for six elements, differences between mean shifts were 0.32 V off, where 0.25 was allowed and predicting no change gives 0.44. That supports a large change's direction, and not its size. The other quantities are unchecked. No measured shift was compared for Sn. No measured shift was compared for Zr.", "limits": "There is no silicon channel, gate metal or fixed charge, and the layer was put at the interface by hand. The potentials have no explicit long-range electrostatics. PET-MAD's energies favour large dipoles more than r²SCAN's do, so it probably exaggerates differences between layers. The slab's free faces can set its gap. The melt's height is fixed by an assumed volume for each oxide, which the added thickness mostly repeats.", "note": "This is one small glass. Its step scatters from glass to glass by 0.6 to 1.2 V, depending on the layer, so only the mean of many is a prediction. A state's shares are as the DFT code divides it among the atoms, and another division would give other shares.", "zero_of_the_shifts": "The blank only adds HfO₂ to HfO₂, which should shift nothing, yet its vacuum step lies 0.26 ± 0.05 V from that of the stack with no layer, for an unknown cause. So the zero of these shifts is unsure by about that much, and those from the blank were mostly more negative than the measured ones. This layer's mean shift is negative from the blank and positive from the stack with no layer, so the calculation doesn't show which way it moves a threshold.", "threshold_shift_of_all_cells_V": {"mean": -0.092, "standard_error": 0.066, "cells": 121, "mean_from_the_stack_with_no_layer": 0.193}, "r2SCAN": {"vacuum_step_hafnia_less_silica_eV": -1.81, "slab_gap_eV": 3.157, "highest_filled_state_shares": {"Si": 0.0, "O": 0.95, "Hf": 0.05, "Zr": 0.0, "Sn": 0.0}, "lowest_empty_state_shares": {"Si": 0.01, "O": 0.57, "Hf": 0.07, "Zr": 0.05, "Sn": 0.3}, "threshold_shift_V": 0.301, "largest_force_left_eV_per_angstrom": 0.184, "dopants": {"Sn": {"effective_coordination_number": 5.01, "oxygen_bond_angstrom": 2.035, "share_of_its_oxygens_on_Si": 0.11, "share_of_its_oxygens_on_Hf": 0.56}, "Zr": {"effective_coordination_number": 5.16, "oxygen_bond_angstrom": 2.079, "share_of_its_oxygens_on_Si": 0.3, "share_of_its_oxygens_on_Hf": 0.45}}, "Si_O_Si_bridges": 44, "oxygens_on_one_Si": 8, "O_O_bonds": 0}, "structure_from_the_learned_potentials": {"cell_angstrom": [10.5, 10.5, 30.0], "elements": "Si O O O O O O Si O Si O O Si O Si Si O O O O O O O Si O Si Si Si O Si O O Si O Si O O O Si Si O O O O O O Si Si O O O O O O Si Si O O O O O Si Si O O O O Si O Si O Si O Hf Hf O Hf Hf Hf O O Hf Hf O O Hf Hf O Hf O O O O O O O Hf O Hf Hf O O O Hf O O O O O O Hf O O Hf O O O Hf O O O Hf O O O Hf O Hf O O O O O O O Hf Hf O Hf Hf O O O O O O Zr O Sn O O O Zr O Sn Sn Zr O O O O O Zr O O Sn O O", "tags": "000101010101000101100110101010011100000101101001111000110010110010111110122221212221221211212122211112212211221111111222222112211121212112212111111111111111111111111111", "positions_angstrom": [[4.192, 7.309, 6.616], [10.113, 2.678, 7.292], [5.676, 0.878, 5.494], [2.666, 5.494, 10.936], [7.445, 2.252, 7.0], [4.794, 5.782, 9.543], [2.158, 2.069, 6.771], [6.102, 0.259, 12.24], [2.629, 6.923, 6.389], [0.795, 3.383, 11.964], [1.363, 6.406, 8.717], [4.92, 7.915, 13.533], [7.486, 5.762, 8.951], [6.693, 7.176, 8.838], [5.198, 10.013, 6.313], [8.177, 0.326, 10.108], [8.448, 8.192, 6.75], [7.457, 5.219, 10.533], [0.64, 7.286, 10.975], [10.499, 6.681, 6.349], [5.989, 3.708, 5.626], [4.061, 3.342, 10.1], [2.745, 8.284, 12.107], [3.377, 1.341, 7.566], [9.943, 5.356, 14.978], [1.363, 6.176, 7.089], [10.114, 0.463, 12.582], [5.959, 2.256, 6.376], [4.464, 3.511, 14.147], [1.162, 3.162, 7.452], [6.44, 9.789, 7.334], [7.252, 6.617, 12.774], [1.211, 5.906, 10.303], [0.611, 9.628, 12.539], [8.837, 1.728, 7.597], [5.156, 6.067, 6.257], [8.263, 9.516, 9.153], [6.666, 4.734, 7.996], [5.213, 7.354, 9.454], [0.835, 5.615, 14.222], [4.788, 8.552, 5.71], [7.006, 4.04, 13.206], [4.577, 10.187, 12.2], [4.737, 2.256, 7.476], [9.145, 0.112, 11.359], [1.644, 3.34, 9.008], [6.424, 5.077, 6.402], [5.964, 2.926, 13.84], [5.944, 1.763, 12.749], [5.144, 5.067, 11.915], [2.34, 1.625, 15.506], [8.926, 6.031, 8.267], [8.643, 1.626, 9.204], [3.774, 10.405, 6.982], [4.15, 4.875, 10.661], [6.776, 5.245, 12.076], [4.245, 7.67, 8.214], [7.83, 5.786, 5.902], [5.042, 8.116, 10.827], [1.404, 4.589, 6.766], [4.21, 6.774, 16.717], [1.167, 8.109, 12.28], [8.938, 6.659, 6.757], [8.978, 0.225, 6.985], [2.08, 2.532, 11.411], [2.813, 1.052, 9.064], [0.323, 4.602, 10.936], [2.693, 2.487, 9.925], [1.179, 4.189, 13.374], [4.3, 8.593, 12.215], [6.686, 0.402, 10.72], [8.029, 9.513, 7.542], [4.322, 6.953, 20.617], [9.54, 1.572, 24.079], [4.293, 9.406, 22.978], [0.794, 7.966, 24.502], [6.041, 1.57, 24.08], [0.835, 3.3, 19.035], [9.54, 6.822, 24.078], [4.279, 9.792, 20.852], [2.542, 8.289, 22.686], [7.79, 9.408, 22.981], [2.542, 6.818, 24.075], [4.373, 4.364, 20.853], [0.788, 5.526, 24.445], [0.792, 4.155, 22.976], [9.499, 5.805, 20.388], [7.786, 5.528, 24.452], [2.536, 0.433, 20.412], [7.73, 6.963, 20.614], [7.792, 2.72, 24.505], [6.197, 7.092, 18.414], [6.042, 3.041, 22.69], [0.593, 7.07, 20.285], [7.793, 7.97, 24.506], [4.291, 7.967, 24.504], [7.79, 4.158, 22.979], [2.589, 1.945, 18.535], [7.76, 8.451, 19.249], [5.967, 0.502, 20.356], [7.695, 9.665, 20.864], [2.542, 3.038, 22.684], [4.289, 2.717, 24.504], [2.333, 5.822, 17.221], [7.787, 0.279, 24.454], [9.53, 0.319, 22.494], [2.066, 9.853, 18.738], [6.008, 1.981, 18.341], [0.794, 2.717, 24.503], [2.537, 0.314, 22.493], [2.531, 6.12, 20.467], [0.614, 6.878, 17.051], [1.419, 3.94, 17.06], [4.282, 3.233, 19.095], [0.798, 9.755, 20.9], [9.493, 9.578, 18.973], [9.68, 4.535, 18.875], [0.792, 9.405, 22.977], [9.54, 8.293, 22.69], [6.037, 0.318, 22.494], [0.788, 0.276, 24.447], [4.291, 4.156, 22.977], [2.538, 5.564, 22.492], [8.195, 0.47, 16.746], [5.925, 4.508, 18.893], [6.042, 6.819, 24.078], [6.036, 5.567, 22.492], [5.918, 5.88, 20.449], [7.739, 1.648, 20.326], [6.986, 6.438, 15.685], [4.292, 0.276, 24.449], [0.791, 4.514, 20.82], [6.042, 8.292, 22.69], [4.323, 1.744, 20.421], [9.529, 5.568, 22.493], [7.964, 3.265, 18.979], [9.65, 0.613, 20.338], [9.541, 3.043, 22.69], [2.542, 1.569, 24.077], [0.661, 8.284, 18.597], [4.291, 5.525, 24.448], [2.201, 5.528, 15.143], [7.839, 4.372, 20.724], [2.672, 4.692, 19.032], [9.561, 0.495, 14.092], [6.201, 9.179, 15.975], [2.873, 3.496, 15.313], [4.159, 10.301, 16.984], [9.488, 9.944, 15.706], [0.704, 9.752, 16.655], [9.078, 7.124, 18.38], [6.984, 9.776, 13.196], [6.807, 7.995, 14.177], [4.167, 4.098, 16.875], [4.98, 8.482, 17.414], [9.016, 6.262, 16.469], [6.284, 0.751, 16.64], [2.508, 7.279, 18.695], [8.842, 8.124, 15.38], [0.842, 7.06, 13.497], [9.658, 2.065, 18.739], [6.18, 9.72, 18.68], [5.898, 5.383, 16.977], [7.815, 4.599, 17.209], [6.331, 2.195, 15.277], [2.278, 0.481, 17.084], [10.386, 2.085, 12.338], [0.904, 1.766, 20.486]]}, "structure_after_r2SCAN": {"cell_angstrom": [10.5, 10.5, 30.0], "elements": "Si O O O O O O Si O Si O O Si O Si Si O O O O O O O Si O Si Si Si O Si O O Si O Si O O O Si Si O O O O O O Si Si O O O O O O Si Si O O O O O Si Si O O O O Si O Si O Si O Hf Hf O Hf Hf Hf O O Hf Hf O O Hf Hf O Hf O O O O O O O Hf O Hf Hf O O O Hf O O O O O O Hf O O Hf O O O Hf O O O Hf O O O Hf O Hf O O O O O O O Hf Hf O Hf Hf O O O O O O Zr O Sn O O O Zr O Sn Sn Zr O O O O O Zr O O Sn O O", "tags": "000101010101000101100110101010011100000101101001111000110010110010111110122221212221221211212122211112212211221111111222222112211121212112212111111111111111111111111111", "positions_angstrom": [[4.192, 7.309, 6.616], [10.113, 2.678, 7.292], [5.676, 0.878, 5.494], [2.651, 5.557, 10.955], [7.445, 2.252, 7.0], [4.781, 5.791, 9.54], [2.158, 2.069, 6.771], [6.027, 0.416, 12.098], [2.629, 6.923, 6.389], [0.768, 3.471, 11.867], [1.363, 6.406, 8.717], [4.837, 8.088, 13.44], [7.486, 5.762, 8.951], [6.693, 7.176, 8.838], [5.198, 10.013, 6.313], [8.115, 0.342, 10.066], [8.448, 8.192, 6.75], [7.474, 5.235, 10.52], [0.617, 7.395, 10.879], [10.499, 6.681, 6.349], [5.989, 3.708, 5.626], [4.042, 3.37, 10.126], [2.688, 8.453, 11.964], [3.377, 1.341, 7.566], [10.014, 5.512, 14.852], [1.363, 6.176, 7.089], [10.05, 0.617, 12.481], [5.959, 2.256, 6.376], [4.527, 3.621, 14.006], [1.162, 3.162, 7.452], [6.44, 9.789, 7.334], [7.179, 6.781, 12.65], [1.208, 5.987, 10.288], [0.57, 9.803, 12.432], [8.837, 1.728, 7.597], [5.156, 6.067, 6.257], [8.263, 9.516, 9.153], [6.666, 4.734, 7.996], [5.213, 7.354, 9.454], [0.857, 5.784, 14.03], [4.788, 8.552, 5.71], [7.075, 4.174, 13.163], [4.504, 10.343, 12.078], [4.737, 2.256, 7.476], [9.004, 0.163, 11.374], [1.644, 3.34, 9.008], [6.424, 5.077, 6.402], [6.017, 3.032, 13.699], [5.939, 1.955, 12.52], [5.144, 5.134, 11.9], [2.289, 1.878, 15.194], [8.926, 6.031, 8.267], [8.643, 1.626, 9.204], [3.774, 10.405, 6.982], [4.129, 4.909, 10.669], [6.775, 5.354, 12.032], [4.245, 7.67, 8.214], [7.83, 5.786, 5.902], [5.027, 8.192, 10.78], [1.404, 4.589, 6.766], [4.352, 6.956, 16.343], [1.114, 8.285, 12.147], [8.938, 6.659, 6.757], [8.978, 0.225, 6.985], [2.056, 2.574, 11.406], [2.813, 1.052, 9.064], [0.298, 4.696, 10.863], [2.691, 2.491, 9.924], [1.169, 4.302, 13.263], [4.242, 8.744, 12.104], [6.59, 0.445, 10.571], [8.029, 9.513, 7.542], [4.513, 7.499, 20.241], [9.626, 2.156, 23.76], [4.378, 9.989, 22.658], [0.88, 8.55, 24.183], [6.127, 2.154, 23.76], [0.934, 3.756, 18.748], [9.626, 7.405, 23.758], [4.317, 10.311, 20.536], [2.628, 8.873, 22.366], [7.876, 9.992, 22.662], [2.628, 7.402, 23.756], [4.39, 4.971, 20.513], [0.874, 6.11, 24.125], [0.877, 4.739, 22.657], [9.666, 6.337, 20.075], [7.872, 6.112, 24.132], [2.591, 0.955, 20.116], [7.855, 7.495, 20.278], [7.878, 3.304, 24.186], [6.254, 7.34, 18.146], [6.128, 3.625, 22.37], [0.851, 7.519, 19.876], [7.878, 8.554, 24.186], [4.376, 8.55, 24.184], [7.876, 4.742, 22.66], [2.666, 2.332, 18.248], [7.84, 8.941, 18.89], [5.983, 0.976, 20.001], [7.797, 10.21, 20.491], [2.627, 3.622, 22.365], [4.375, 3.301, 24.184], [2.473, 6.164, 16.853], [7.872, 0.863, 24.134], [9.615, 0.903, 22.175], [2.076, 10.314, 18.485], [5.777, 2.115, 18.076], [0.88, 3.301, 24.184], [2.623, 0.898, 22.174], [2.783, 6.59, 20.152], [0.763, 7.195, 16.786], [1.535, 4.261, 16.75], [4.337, 3.612, 18.784], [0.867, 10.304, 20.629], [9.658, 9.948, 18.732], [9.821, 5.027, 18.567], [0.878, 9.989, 22.658], [9.626, 8.877, 22.37], [6.122, 0.902, 22.174], [0.874, 0.86, 24.127], [4.377, 4.74, 22.657], [2.624, 6.148, 22.173], [8.119, 0.426, 16.747], [6.067, 4.749, 18.636], [6.127, 7.402, 23.759], [6.121, 6.151, 22.172], [6.079, 6.325, 20.083], [7.768, 2.159, 19.937], [7.101, 6.622, 15.423], [4.378, 0.859, 24.13], [0.865, 5.015, 20.526], [6.128, 8.875, 22.371], [4.354, 2.289, 20.246], [9.615, 6.152, 22.173], [8.141, 3.776, 18.709], [9.714, 1.07, 20.017], [9.627, 3.626, 22.37], [2.627, 2.153, 23.757], [0.786, 8.71, 18.22], [4.377, 6.108, 24.129], [2.299, 5.785, 14.825], [7.983, 4.938, 20.416], [2.726, 5.166, 18.7], [9.551, 0.763, 14.004], [6.121, 9.26, 15.875], [2.891, 3.733, 15.067], [4.109, 10.485, 16.667], [9.468, 10.16, 15.561], [0.758, 10.036, 16.379], [9.176, 7.564, 18.04], [6.901, 9.994, 13.113], [6.722, 8.191, 14.043], [4.246, 4.349, 16.626], [4.786, 8.657, 17.356], [9.085, 6.55, 16.226], [6.192, 0.819, 16.454], [2.862, 7.85, 18.194], [8.885, 8.35, 15.145], [0.778, 7.248, 13.363], [9.771, 2.507, 18.414], [6.086, 9.981, 18.471], [5.966, 5.642, 16.699], [7.93, 4.894, 16.948], [6.405, 2.252, 15.088], [2.318, 0.83, 16.801], [10.282, 2.22, 12.146], [0.969, 2.285, 20.202]]}, "run_times": ["melt and quench of 2 cells with the learned potential PET-MAD, 64 runs (168 atoms): 2,034 to 7,077 s each on 4 vCPUs (AMD EPYC, Intel Xeon).", "r²SCAN relaxation, 127 runs (168 atoms): 129 to 1,223 s each on 16 vCPUs (AMD EPYC, Intel Xeon).", "HSE06 single point, 4 runs (168 atoms): 592 to 696 s each on 16 vCPUs (AMD EPYC, Intel Xeon)."]}